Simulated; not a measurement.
{"formula": "La7Ni3", "space_group": "P6_3mc", "property": "orbital make-up of the electronic states", "method": {"name": "r²SCAN, with Löwdin's projections of the states", "program": "our DFT code", "known_error": "In our tests on 61 crystals, our DFT code and VASP agreed within 0.05 eV on a centre and 1 point on a share nine times in ten, but another choice of orbitals often changes a share by 10 to 60% of itself, and typically moves a centre by 0.1 eV, or by 0.3 for an early metal's d and 0.7 for a metal's p."}, "notes": ["Our DFT code projects the states on free atoms' orbitals, made orthogonal by Löwdin's method, and our own script averages over energy, so counts and shares are approximate.", "A shell's centre is the mean energy of the middle 80% of its filled states, over all its element's atoms, and its marks are the means around their 10% and 90% points. Its count includes its share of the bonds, so a formally empty shell has one too.", "Energies are from the Fermi level, and states are counted down to −12 eV, or −17 for La 5d. A shell may have gaps between its marks, so its centre is a mean and needn't be a level. Weight in a distant band can pull a mark far out, and the centre too.", "Densities of states are of both spins, and are converged to about 5%, except beside narrow peaks and in dips. Those at the Fermi level are averaged over about 0.1 eV, so beside a steep edge they take in its tail.", "The rest of the states lies in shells that aren't named, such as most elements' outer s, or in no orbital, as between the atoms. Most metals' empty p shells aren't projected on, so their neighbours' counts and shares take in part of that weight.", "The d shell of La is wide enough to take in part of the neighbours' states, so its weight in the filled states and at the Fermi level can be too high.", "The f shell of La is empty in the free atom, so its count is mixed in from other states, and its weight in the filled states and at the Fermi level depends much on the projection."], "structure": {"cell": {"a": 10.026, "c": 6.533}, "sites": [["La", "2b", "1/3", "2/3", 0], ["La", "6c", 0.1257, 0.8743, 0.2274], ["La", "6c", 0.4627, 0.5373, 0.546], ["Ni", "6c", 0.1873, 0.8127, 0.7703]], "relaxed_in": "r²SCAN", "starting_structure": "a measured one from the Crystallography Open Database"}, "values": {"filled_shells": {"La 5d": {"electrons_per_atom": 2.3, "centre_eV": -1.39, "lower_mark_eV": -2.9, "upper_mark_eV": -0.2}, "La 4f": {"electrons_per_atom": 0.2, "centre_eV": -1.26, "lower_mark_eV": -2.4, "upper_mark_eV": -0.2}, "Ni 3d": {"electrons_per_atom": 8.8, "centre_eV": -2.06, "lower_mark_eV": -2.4, "upper_mark_eV": -1.6}}, "states_at_the_fermi_level_per_eV_per_atom": 0.95, "mean_states_per_eV_per_atom_in_ranges_from_the_fermi_level": {"−1.5 to 0 eV": 0.93, "−0.3 to 0 eV": 1.02, "0 to 0.3 eV": 0.92, "0 to 1.5 eV": 1.34}, "shares_at_the_fermi_level_percent": {"La 5d": 72, "Ni 3d": 8, "La 4f": 7, "the rest": 13}, "states_at_the_fermi_level_per_eV_per_atom_of_its_element": {"La 5d": 0.98, "La 4f": 0.096, "Ni 3d": 0.25}}, "ground_state": {"method": "r²SCAN", "program": "our DFT code", "energy_above_hull_meV_per_atom": 0, "magnetic_order": "none"}, "notes_on_the_results": {"notes": ["Within 1.5 eV of the Fermi level the density of states, per eV and atom and averaged over about 0.1 eV, is highest (1.91) at +1.40 eV. Within 1.5 eV of the Fermi level it is lowest (0.62) at the lower end of that range."]}, "run_times": {"this_property": ["Our DFT code, r²SCAN single point with density of states (20 atoms, 96 k-points, 640-point k-mesh for the density of states): 98 s on 16 vCPUs (AMD EPYC)."]}}